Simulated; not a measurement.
{"material": "amorphous Hf₀.₇Ta₀.₃O₂.₁₅ on Si₃Ge", "family": "amorphous insulators on silicon, germanium and other cubic channels", "design": {"channel": "Si3Ge", "host": "Hf", "guest": "Ta", "share": 0.3, "nitrogen": 0}, "what": "one cell of amorphous Hf₀.₇Ta₀.₃O₂.₁₅", "formula": "Hf23Ta10O71", "method": "Quenched from the melt with the learned potential PET-MAD, which also gave the vibrations, and relaxed with its cell in r²SCAN (our DFT code). The gap with vibrations is from one snapshot, so its difference from the gap at rest is noisy. A gap is at Γ. It passes over one filled level for every 20 anions, and up to as many empty ones that are spread over fewer than ten atoms. The optical permittivity is from r²SCAN in VASP.", "check_against_measurements": {"summary": "This method failed its check, against internal photoemission from one group on 12 channels and photoemission from seven groups on silicon. Between channels, a change in the insulator's conduction edge over the channel's valence edge was 0.68 eV off (root mean square), where 0.5 was allowed and predicting no change gives 0.70. A change of insulator was 0.69 eV off for electrons, against 0.64, and 0.87 for holes, against 0.92. Without silica, both were about twice as far off as predicting no change. Against internal photoemission, the conduction edges of insulators other than silica lay 0.5 eV too low on silicon, on average, and 0.5 eV too high on germanium. Barriers for holes were 0.7 eV too high on average, and Al₂O₃'s and HfO₂'s on silicon 0.9 to 2.3 eV too high. Nine of the alloy channels weren't compared, SiGe among them. The channel's gap, which the barrier for electrons subtracts, is unchecked, as are the density, the permittivity and the bonds.", "properties": {}}, "caveats": ["By our own rule, a cell is partly crystallised if its cations' strongest Bragg peak is over half a perfect crystal's. Glassy ones have 0.15 to 0.4 of it, and some lie between.", "The hybrid's gaps of these glasses can miss those of real films by about 2 eV either way. Silica's is 9.9 eV against a measured 8.9 (Afanas'ev and Stesmans, 2000)."], "quench_ps": 14.4, "partly_crystallised": false, "density_g_cm3": 8.052, "optical_permittivity_zz": 4.015, "gap_ev": {"r2scan": 4.362, "hse06": 5.469, "dielectric_dependent_pbe0": 6.229, "dielectric_dependent_pbe0_with_vibrations": 5.957}, "cations": {"Hf": {"anions_around": 6.217, "median_bond_angstrom": 2.109}, "Ta": {"anions_around": 5.6, "median_bond_angstrom": 1.969}}, "largest_force_left_ev_angstrom": 0.032, "structure_from_learned_potential": {"lattice_angstrom": [[11.323, 0.0, 0.0], [0.0, 11.323, 0.0], [0.0, 0.0, 11.323]], "sites_fractional": [["Hf", 0.2435, 0.3961, 0.0108], ["Hf", 0.0149, 0.1845, 0.6233], ["O", 0.605, 0.6917, 0.4043], ["O", 0.473, 0.633, 0.0137], ["O", 0.8414, 0.2993, 0.8849], ["O", 0.2246, 0.6431, 0.6085], ["O", 0.8428, 0.3976, 0.1069], ["Ta", 0.9287, 0.8956, 0.0993], ["O", 0.3379, 0.4646, 0.1639], ["O", 0.8789, 0.2825, 0.5714], ["Hf", 0.5236, 0.551, 0.1656], ["O", 0.5503, 0.3852, 0.0886], ["O", 0.3843, 0.6916, 0.4685], ["Ta", 0.9928, 0.9367, 0.7661], ["Hf", 0.2398, 0.8036, 0.5002], ["Hf", 0.8384, 0.1165, 0.9354], ["O", 0.9408, 0.1027, 0.777], ["O", 0.086, 0.8034, 0.074], ["O", 0.0109, 0.5384, 0.5177], ["O", 0.6949, 0.5182, 0.6131], ["O", 0.6958, 0.5772, 0.1884], ["Hf", 0.1752, 0.5461, 0.2276], ["Hf", 0.0946, 0.6863, 0.9398], ["O", 0.3138, 0.8905, 0.1006], ["Ta", 0.3234, 0.5328, 0.5212], ["O", 0.6908, 0.1429, 0.2911], ["O", 0.7368, 0.5391, 0.9561], ["Ta", 0.9715, 0.927, 0.4931], ["O", 0.8121, 0.5795, 0.4236], ["O", 0.3172, 0.2605, 0.3437], ["O", 0.5109, 0.9957, 0.027], ["O", 0.515, 0.4471, 0.3137], ["O", 0.9175, 0.2597, 0.3064], ["O", 0.0582, 0.7627, 0.5326], ["Hf", 0.0525, 0.6287, 0.6711], ["O", 0.1439, 0.7126, 0.3089], ["Hf", 0.6265, 0.5207, 0.439], ["Ta", 0.3139, 0.9082, 0.8068], ["O", 0.6537, 0.1259, 0.5406], ["O", 0.8982, 0.826, 0.3813], ["O", 0.2969, 0.8861, 0.6419], ["O", 0.2466, 0.7399, 0.8508], ["Ta", 0.8415, 0.5795, 0.1033], ["Hf", 0.778, 0.2005, 0.4257], ["O", 0.4977, 0.9761, 0.7304], ["O", 0.6926, 0.7453, 0.7652], ["O", 0.5641, 0.9002, 0.234], ["Hf", 0.1836, 0.8812, 0.2284], ["O", 0.7263, 0.3711, 0.436], ["O", 0.3248, 0.0485, 0.8956], ["O", 0.4846, 0.4718, 0.5454], ["O", 0.9421, 0.9474, 0.9379], ["O", 0.0741, 0.0061, 0.6279], ["Hf", 0.9831, 0.4095, 0.8461], ["O", 0.4424, 0.8141, 0.8817], ["Hf", 0.6209, 0.882, 0.845], ["Ta", 0.5092, 0.0707, 0.5915], ["O", 0.1281, 0.1942, 0.4834], ["O", 0.6431, 0.8097, 0.0022], ["O", 0.9595, 0.5714, 0.9775], ["Hf", 0.4882, 0.8166, 0.0785], ["O", 0.3517, 0.4398, 0.8744], ["O", 0.3292, 0.8676, 0.3513], ["Hf", 0.6882, 0.3583, 0.9755], ["O", 0.0826, 0.3449, 0.9741], ["O", 0.1375, 0.9465, 0.4171], ["O", 0.5002, 0.585, 0.7545], ["O", 0.2397, 0.4974, 0.3862], ["O", 0.958, 0.1656, 0.0718], ["Hf", 0.3794, 0.6218, 0.8717], ["Ta", 0.2443, 0.1231, 0.3946], ["Hf", 0.9622, 0.6624, 0.3869], ["O", 0.0189, 0.9588, 0.2179], ["O", 0.5287, 0.9231, 0.4878], ["O", 0.2016, 0.5795, 0.0437], ["O", 0.2367, 0.0623, 0.2301], ["O", 0.9771, 0.5701, 0.228], ["O", 0.0038, 0.755, 0.7916], ["O", 0.1473, 0.9335, 0.8273], ["O", 0.364, 0.0824, 0.4984], ["O", 0.8568, 0.7467, 0.1205], ["O", 0.4758, 0.1437, 0.1893], ["Hf", 0.635, 0.0588, 0.1531], ["Hf", 0.4276, 0.3103, 0.2172], ["Hf", 0.8532, 0.4555, 0.5539], ["Ta", 0.9704, 0.3001, 0.1608], ["O", 0.0593, 0.3174, 0.7231], ["O", 0.1147, 0.5444, 0.8123], ["O", 0.8906, 0.8864, 0.6361], ["O", 0.7947, 0.9945, 0.1009], ["O", 0.1193, 0.3811, 0.1898], ["O", 0.7288, 0.0143, 0.8467], ["Hf", 0.6833, 0.5761, 0.7798], ["Hf", 0.3531, 0.0687, 0.0716], ["O", 0.4524, 0.7056, 0.2223], ["O", 0.6903, 0.1859, 0.0246], ["Hf", 0.456, 0.3872, 0.7141], ["O", 0.6075, 0.3933, 0.8223], ["Ta", 0.4975, 0.8125, 0.3697], ["O", 0.9059, 0.077, 0.4766], ["O", 0.4695, 0.2212, 0.6681], ["O", 0.892, 0.5249, 0.7228], ["O", 0.2952, 0.4228, 0.6411], ["O", 0.3191, 0.2507, 0.0718]]}, "structure_after_r2scan": {"lattice_angstrom": [[11.507, -0.25, 0.14], [-0.25, 11.278, -0.078], [0.14, -0.078, 11.212]], "sites_fractional": [["Hf", 0.2407, 0.385, 0.0163], ["Hf", 0.0141, 0.187, 0.6194], ["O", 0.6009, 0.6906, 0.4031], ["O", 0.4731, 0.6287, 0.0119], ["O", 0.8414, 0.2992, 0.8776], ["O", 0.2184, 0.6417, 0.6026], ["O", 0.8317, 0.3982, 0.1019], ["Ta", 0.9319, 0.9034, 0.0993], ["O", 0.3451, 0.4625, 0.1606], ["O", 0.8819, 0.2834, 0.5707], ["Hf", 0.531, 0.5512, 0.1626], ["O", 0.5544, 0.3852, 0.0851], ["O", 0.3853, 0.6961, 0.4758], ["Ta", 0.0017, 0.9389, 0.7665], ["Hf", 0.2381, 0.803, 0.4991], ["Hf", 0.8433, 0.12, 0.9352], ["O", 0.9472, 0.1039, 0.776], ["O", 0.0872, 0.8063, 0.0742], ["O", 0.006, 0.5373, 0.509], ["O", 0.6954, 0.5244, 0.6212], ["O", 0.6975, 0.5832, 0.1917], ["Hf", 0.202, 0.5487, 0.2283], ["Hf", 0.0937, 0.6851, 0.9406], ["O", 0.3161, 0.8863, 0.101], ["Ta", 0.3257, 0.5339, 0.5258], ["O", 0.6945, 0.1347, 0.296], ["O", 0.7325, 0.5396, 0.9517], ["Ta", 0.9725, 0.926, 0.4924], ["O", 0.8083, 0.5789, 0.427], ["O", 0.3243, 0.2608, 0.3466], ["O", 0.5154, 0.9923, 0.023], ["O", 0.5187, 0.4475, 0.312], ["O", 0.9101, 0.2793, 0.3104], ["O", 0.0577, 0.7635, 0.5317], ["Hf", 0.0489, 0.6296, 0.6675], ["O", 0.1443, 0.7061, 0.3036], ["Hf", 0.6284, 0.5206, 0.4417], ["Ta", 0.3186, 0.9056, 0.8065], ["O", 0.65, 0.1274, 0.5496], ["O", 0.9046, 0.8211, 0.3771], ["O", 0.3008, 0.8872, 0.6395], ["O", 0.2449, 0.7433, 0.8511], ["Ta", 0.8378, 0.5817, 0.0983], ["Hf", 0.7767, 0.1983, 0.4319], ["O", 0.4945, 0.9765, 0.7365], ["O", 0.679, 0.7498, 0.7648], ["O", 0.5586, 0.8994, 0.234], ["Hf", 0.1821, 0.8808, 0.2272], ["O", 0.7179, 0.3656, 0.4471], ["O", 0.33, 0.0461, 0.8989], ["O", 0.4836, 0.4757, 0.5484], ["O", 0.9536, 0.9602, 0.9408], ["O", 0.0761, 0.0095, 0.6226], ["Hf", 0.9878, 0.4101, 0.8425], ["O", 0.439, 0.8092, 0.8842], ["Hf", 0.6163, 0.8864, 0.85], ["Ta", 0.5044, 0.0693, 0.595], ["O", 0.1301, 0.1926, 0.479], ["O", 0.6384, 0.8098, 0.0049], ["O", 0.961, 0.5646, 0.9734], ["Hf", 0.4835, 0.8125, 0.0805], ["O", 0.3447, 0.4298, 0.8771], ["O", 0.3292, 0.8618, 0.349], ["Hf", 0.6876, 0.3543, 0.9672], ["O", 0.0791, 0.3465, 0.9748], ["O", 0.1407, 0.9442, 0.4147], ["O", 0.4847, 0.5809, 0.76], ["O", 0.2502, 0.495, 0.3865], ["O", 0.9499, 0.1789, 0.0808], ["Hf", 0.3641, 0.6179, 0.8828], ["Ta", 0.2487, 0.121, 0.3968], ["Hf", 0.9609, 0.6568, 0.3814], ["O", 0.025, 0.9648, 0.2179], ["O", 0.525, 0.9234, 0.4901], ["O", 0.2153, 0.5807, 0.033], ["O", 0.2458, 0.0594, 0.2306], ["O", 0.9561, 0.5676, 0.222], ["O", 0.0083, 0.757, 0.7957], ["O", 0.1542, 0.9385, 0.8191], ["O", 0.3655, 0.0823, 0.4978], ["O", 0.8592, 0.75, 0.1037], ["O", 0.4851, 0.1464, 0.1859], ["Hf", 0.6389, 0.0561, 0.1526], ["Hf", 0.4323, 0.3089, 0.2152], ["Hf", 0.8483, 0.4549, 0.5557], ["Ta", 0.9624, 0.3192, 0.162], ["O", 0.0663, 0.3177, 0.7197], ["O", 0.1171, 0.5492, 0.8064], ["O", 0.896, 0.8832, 0.639], ["O", 0.7979, 0.9936, 0.1046], ["O", 0.1195, 0.3964, 0.1885], ["O", 0.7349, 0.0134, 0.8496], ["Hf", 0.6605, 0.5806, 0.7853], ["Hf", 0.3619, 0.0653, 0.0725], ["O", 0.447, 0.697, 0.2242], ["O", 0.6939, 0.1842, 0.0246], ["Hf", 0.446, 0.3851, 0.7176], ["O", 0.5982, 0.3907, 0.8207], ["Ta", 0.4951, 0.8083, 0.3727], ["O", 0.9024, 0.0721, 0.4758], ["O", 0.4594, 0.2182, 0.6708], ["O", 0.9033, 0.519, 0.7194], ["O", 0.2916, 0.4232, 0.6441], ["O", 0.3197, 0.2448, 0.0752]]}, "run_times": ["r²SCAN and HSE06 on the channel's crystal in our DFT code (8 atoms): 120 s on 16 vCPUs (Intel Xeon).", "melt, quench and vibrations of the glass with PET-MAD, 6 runs (104 atoms): 1,465 to 3,469 s each on 4 vCPUs (AMD EPYC, Intel Xeon).", "r²SCAN relaxation of the glass in our DFT code, 6 runs (104 atoms): 164 to 480 s each on 16 vCPUs (AMD EPYC).", "levels of the glass in our DFT code, once with HSE06 and twice with dielectric-dependent PBE0, 6 runs (104 atoms): 425 to 805 s each on 16 vCPUs (AMD EPYC, Intel Xeon).", "melt and quench of the insulator on the channel with PET-MAD, 10 runs (211 atoms): 519 to 1,513 s each on 16 vCPUs (AMD EPYC, Intel Xeon).", "r²SCAN relaxation of the stack in our DFT code, 10 runs (211 atoms): 161 to 414 s each on 16 vCPUs (AMD EPYC, Intel Xeon)."]}